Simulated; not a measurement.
{"formula": "LaAl", "space_group": "Cmcm", "property": "relaxed structure and ground state", "method": {"name": "SCAN", "program": "VASP 6.6.1", "in_general": "The crystal is relaxed with density functional theory in VASP, a plane-wave PAW code, using SCAN, a meta-GGA functional, with spin. DFT starts from a learned potential's guess (PET-MAD or PET-OMat) where that lies near the starting structure, and from the starting structure too where the guess goes far. A few collinear magnetic orders are tried wherever a moment survives, and the relaxation keeps the starting symmetry unless such an order lowers it. All this is at 0 K, for perfectly ordered crystals, without zero-point energy, spin–orbit coupling, a Hubbard U or long-range dispersion forces. VASP gives the energies, forces and stresses, and our own optimiser moves the atoms and the cell, with the stress corrected for the finite cutoff."}, "structure": {"cell": {"a": 9.442, "b": 7.763, "c": 5.756}, "sites": [["La", "8g", 0.177, 0.3351, 0.25], ["Al", "4a", 0, 0, 0], ["Al", "4c", 0, 0.6972, 0.25]], "relaxed_in": "SCAN", "starting_structure": "a calculated one from the Materials Project", "before_relaxation": {"space_group": "Cmcm", "cell": {"a": 9.471, "b": 7.795, "c": 5.742}, "sites": [["La", "8g", 0.1774, 0.3357, 0.25], ["Al", "4a", 0, 0, 0], ["Al", "4c", 0, 0.6983, 0.25]]}}, "values": {"volume_Å3_per_atom": 26.37, "density_g_per_cm3": 5.22, "formation_energy_eV_per_atom": -0.457, "band_gap_eV": 0.0, "magnetic_order": "none"}, "notes_on_the_results": {"notes": ["Relaxed LaAl: space group Cmcm, 8 atoms in the primitive cell, 26.37 Å³ per atom, 5.22 g/cm³", "Neighbours: La has 8 Al at 3.23 to 3.61 Å and 5 La (1 at 3.34, 2 at 3.45 and 2 at 3.85 Å). Al1 has 4 Al (2 at 2.76 and 2 at 2.88 Å) and 8 La (4 at 3.41 and 4 at 3.61 Å) [icosahedron]. Al2 has 2 Al at 2.76 Å (63° apart) and 8 La (2 at 3.23, 2 at 3.27 and 4 at 3.34 Å).", "Formation energy: −0.457 eV per atom, from double hcp La (space group P6_3/mmc) and fcc Al (space group Fm-3m).", "Magnetism: no moments. No lower state came from starting with parallel spins.", "Band gap (SCAN): none, so it is a metal. The density of states at the Fermi level, averaged over about 0.1 eV, is 0.37 per eV per atom."]}, "run_times": {"this_calculation": ["VASP, SCAN single point, 4 runs (8 atoms): from 80 s (120 k-points, light settings) to 3.9 min (120 k-points, spin-polarised, light settings) on 4 vCPUs (Intel Xeon), summing to 10 min.", "The learned potential PET-OMat, finite-difference Hessian to precondition DFT's relaxation, 2 runs (8 atoms): 9 s each on 4 vCPUs (AMD EPYC).", "VASP, SCAN relaxation, 2 runs (8 atoms, 4 steps): 4.7 min (96 k-points) and 4.8 min (240 k-points) on 16 vCPUs (Intel Xeon).", "VASP, SCAN single point with band energies (8 atoms, 200 k-points, bands at 118 k-points): 5.3 min on 16 vCPUs (AMD EPYC).", "Together these used 4.6 vCPU-hours."]}}